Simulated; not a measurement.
{"formula": "TbCo3Ga2", "space_group": "P6/mmm", "property": "electric field gradients and quadrupole couplings", "method": {"name": "r²SCAN", "program": "our DFT code", "known_error": "In our tests on 74 crystals, none a known magnet or with a U, 83 quadrupole couplings lay typically 10% from the measured ones, but small ones can be far off, and in four salts with nearly degenerate d orbitals Fe's Mössbauer splittings were mostly 1.6 to 3 times too large."}, "notes": ["The gradients are for atoms at rest. Vzz is the tensor's principal value of largest size. A coupling is the size of eQVzz/h, for the isotope's tabulated quadrupole moment Q (Stone, IAEA, INDC(NDS)-0833, 2021). A site's number counts its element's sites in the structure's order.", "The gradients are those of the magnetic state, whose order, uneven filling of the orbitals or slight distortion can give a site a gradient or an asymmetry that the structure's symmetry forbids. Where it makes a site's atoms differ, the largest is given. An NQR line leaves out the hyperfine field of that order, which would split it.", "In our tests on five metals of lanthanides with 4f in the core, each relaxed in both codes, our DFT code's and VASP's gradients at atoms other than the lanthanide and Pt differed by up to a quarter, and small ones and their asymmetries by more.", "Any hyperfine field from the 4f moments of Tb is left out.", "The remaining notes are on the crystal's structure and ground state.", "Tb is calculated as trivalent, with its 4f electrons held in the core, so their moment and levels are left out. Its PAW file is pslibrary's, regenerated with an added f projector that was set by agreement with VASP.", "r²SCAN puts the magnetic metals Cr, Fe and Co too low in energy beside many of their compounds, so one that has been made can seem unstable, most of all where that element is among its competing phases.", "r²SCAN can give a metal moments that are too large, or that the real one lacks, and can choose the wrong order."], "caution": "Some of these results are doubtful; see the notes after them.", "values": {"sites": {"Tb1": {"Vzz_1e21_V_per_m2": null}, "Tb2": {"Vzz_1e21_V_per_m2": null}, "Co1": {"Vzz_1e21_V_per_m2": -1.73, "asymmetry": 0.73, "isotope": "59Co", "quadrupole_coupling_size_MHz": 17.5, "highest_NQR_line_MHz": 3.55}, "Co2": {"Vzz_1e21_V_per_m2": -1.02, "asymmetry": 0.18, "isotope": "59Co", "quadrupole_coupling_size_MHz": 10.4, "highest_NQR_line_MHz": 2.21}, "Ga": {"Vzz_1e21_V_per_m2": -9.76, "asymmetry": 0.81, "Vzz_axis": "along c", "isotope": "69Ga", "quadrupole_coupling_size_MHz": 40.4, "highest_NQR_line_MHz": 22.3}}}, "structure": {"cell": {"a": 8.773, "c": 3.991}, "sites": [["Tb", "1a", 0, 0, 0], ["Tb", "2d", "1/3", "2/3", 0.5], ["Co", "3f", 0.5, 0, 0], ["Co", "6l", 0.1852, 0.3704, 0], ["Ga", "6k", 0.3074, 0, 0.5]], "relaxed_in": "r²SCAN", "starting_structure": "a calculated one from the Materials Project"}, "ground_state": {"method": "r²SCAN", "program": "our DFT code", "energy_above_hull_meV_per_atom": 72, "magnetic_order_without_4f_moments": "antiferromagnetic"}, "notes_on_the_results": {"notes": ["In 10²¹ V/m², Vzz comes out as +22.8 (asymmetry 0.00) at Tb1 and −6.87 (asymmetry 0.00) at Tb2. That isn't given as a value, since the 4f electrons are frozen as a round shell, which leaves out their own gradient.", "By Löwdin's projections, Ga's p orbital along the axis of Vzz holds 1.01 electrons, and the two across it 0.79 each on average. These counts move charge from anions to cations, so they compare only between sites with like neighbours, and to about 0.03 electron. In our tests such counts followed large changes of a gradient, but not always those of about 10%.", "At Co1 and Co2, a coarser mesh of k-points may change the gradient by up to a quarter, or by 0.04 × 10²¹ V/m² where it is small.", "Where the asymmetry is near 1, Vzz's sign and axis say little.", "The remaining notes are on the crystal's structure and ground state.", "Another structure of this formula, one from the Materials Project in space group P6/mmm too but with its atoms arranged differently, lies 19 meV per atom below the crystal."]}, "run_times": {"this_property": ["Our DFT code, r²SCAN single point with electric field gradients, 2 runs (36 atoms, spin-polarised): 64 s (150 k-points) and 80 s (252 k-points) on 16 vCPUs (AMD EPYC).", "Our DFT code, r²SCAN single point (36 atoms, 252 k-points, spin-polarised): 1.7 min on 16 vCPUs (AMD EPYC).", "Together these used 65 vCPU-minutes."]}}